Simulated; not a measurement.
{"formula": "Ca3B2N4", "space_group": "Pnnm", "property": "band gap under pressure", "method": {"name": "r²SCAN, from cells of slightly less and more volume with the shape and atoms relaxed, at 0 K", "program": "dft", "known_error": "In our tests of r²SCAN on nine mostly stiff crystals without moments, the gap's dE/d ln V was on average 1.0 eV from the measured one and its dE/dP 7 meV per GPa, though a soft crystal's error per GPa can be many times that."}, "notes": ["The remaining notes are on the crystal's structure and ground state.", "The gap in r²SCAN is typically 20 to 30% too narrow, by our tests."], "values": {"gap_slope_with_pressure_meV_per_GPa": 28.3, "gap_slope_with_log_volume_eV": -2.64, "least_direct_gap_slope_with_log_volume_eV": null, "hydrostatic_bulk_modulus_GPa": 93.1}, "structure": {"cell": {"a": 7.354, "b": 10.429, "c": 10.191}, "sites": [["Ca", "2a", 0, 0, 0], ["Ca", "2b", 0, 0, 0.5], ["Ca", "2c", 0, 0.5, 0], ["Ca", "4g", 0.2471, 0.2416, 0], ["Ca", "8h", 0.0096, 0.7394, 0.2536], ["B", "4g", 0.259, 0.7399, 0], ["B", "8h", 0.238, 0.0043, 0.2553], ["N", "4g", 0.0773, 0.7457, 0], ["N", "4g", 0.4392, 0.728, 0], ["N", "8h", 0.2067, 0.1031, 0.1762], ["N", "8h", 0.2337, 0.4082, 0.1602]], "relaxed_in": "r²SCAN", "starting_structure": "a calculated one from the Alexandria database"}, "ground_state": {"method": "r²SCAN", "program": "dft", "energy_above_hull_meV_per_atom": 0, "band_gap_eV": 2.91, "magnetic_order": "none"}, "notes_on_the_results": {"notes": ["With 2% less and more volume (steps of 0.02 in ln V), and the shape and atoms relaxed, the pressure changes by +1.94 and −1.78 GPa, which is a bulk modulus of 93.1 GPa. Each 1% of volume changes a by 0.32%, b by 0.32% and c by 0.36%.", "The r²SCAN gap changes by +53 meV when squeezed and by −53 meV when stretched, so dE/d ln V is −2.64 eV and dE/dP is 28.3 meV per GPa.", "The least direct gap is given no slope, since the cell folds the bands of a smaller one."]}, "run_times": {"this_property": ["r²SCAN relaxation in a fixed cell, 6 runs (54 atoms, 54 k-points): from 13 s (1 step) to 77 s (4 steps) on 16 vCPUs, summing to 3.4 min.", "r²SCAN single point with band energies, 3 runs (54 atoms, bands at 19 k-points): from 13 s to 51 s (both of those: 3×3×3 k-mesh) on 16 vCPUs, summing to 95 s.", "Together these used 80 vCPU-minutes."]}}